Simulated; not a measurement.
{"formula": "YHf2Ir3", "space_group": "P4/mmm", "property": "electric field gradients and quadrupole couplings", "method": {"name": "r²SCAN", "program": "dft", "known_error": "These runs use's own PAW data, which differ from the ground state's."}, "notes": ["The gradients are for atoms at rest. Vzz is the tensor's principal value of largest size. A coupling is the size of eQVzz/h, for the isotope's tabulated quadrupole moment Q (Stone, IAEA, INDC(NDS)-0833, 2021). A site's number counts its element's sites in the structure's order.", "Spin–orbit coupling is left out, which can move the gradients at and beside Hf and Ir. In our tests it moved some heavy elements' by next to nothing, and Bi's in Bi₂Se₃ by over half."], "caution": "Some of these results are doubtful; see the notes after them.", "values": {"sites": {"Y": {"Vzz_1e21_V_per_m2": -8.39, "asymmetry": 0.0}, "Hf": {"Vzz_1e21_V_per_m2": 3.8, "asymmetry": 0.0, "isotope": "177Hf", "quadrupole_coupling_size_MHz": 309, "highest_NQR_line_MHz": 66.3}, "Ir1": {"Vzz_1e21_V_per_m2": -12.5, "asymmetry": 0.0, "Vzz_axis": "along c", "isotope": "191Ir", "quadrupole_coupling_size_MHz": 247, "highest_NQR_line_MHz": 124}, "Ir2": {"Vzz_1e21_V_per_m2": -11.2, "asymmetry": 0.0, "Vzz_axis": "along c", "isotope": "191Ir", "quadrupole_coupling_size_MHz": 221, "highest_NQR_line_MHz": 111}}}, "structure": {"cell": {"a": 3.204, "c": 10.724}, "sites": [["Y", "1a", 0, 0, 0], ["Hf", "2g", 0, 0, 0.3396], ["Ir", "1d", 0.5, 0.5, 0.5], ["Ir", "2h", 0.5, 0.5, 0.1965]], "relaxed_in": "r²SCAN", "starting_structure": "a calculated one from the Alexandria database"}, "ground_state": {"method": "r²SCAN", "program": "dft", "energy_above_hull_meV_per_atom": 16, "magnetic_order": "none"}, "notes_on_the_results": {"notes": ["By Löwdin's projections in the DFT code, Ir1's d orbitals hold 8.00 electrons, and dxy + dx²−y² − (dxz + dyz)/2 − dz² is 0.00, with z along the axis of Vzz; Ir2's d orbitals hold 8.03 electrons, and dxy + dx²−y² − (dxz + dyz)/2 − dz² is −0.15, with z along the axis of Vzz. These counts move charge from anions to cations, so they compare only between sites with like neighbours, and to about 0.03 electron. A positive imbalance makes Vzz more positive, but uneven p orbitals, which aren't counted, often outweigh it.", "The gradient at Ir1 and Ir2 is less sure than the known error says.", "At Y and Hf, a coarser mesh of k-points may change the gradient by up to a quarter, or by 0.04 × 10²¹ V/m² where it is small."]}, "run_times": {"this_property": ["r²SCAN single point with electric field gradients (6 atoms, 3,610 k-points): 2.2 min on 4 vCPUs (Intel Xeon).", "r²SCAN single point with electric field gradients on a coarser k-mesh as a check (6 atoms, 1,568 k-points): 77 s on 4 vCPUs (Intel Xeon).", "r²SCAN single point (6 atoms, 768 k-points): 17 s on 4 vCPUs (AMD EPYC).", "Together these used 15 vCPU-minutes."]}}